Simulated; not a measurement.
{"guest": "Al", "face": "NiSi(010)", "about": "Al in place of Si, from the face inwards. That bears on whether it gathers at the face of a growing film of NiSi, or is buried in it. The face was cut from the crystal with a = 5.16, b = 3.36, c = 5.60 Å, with Ni and Si outermost.", "method": "Plane-wave PAW DFT in VASP 6.6.1, with its usual datasets at 450 eV. rev-vdW-DF2 made the structures, from the proposals of the learned potential PET-MAD. RPBE, BEEF-vdW and r²SCAN+rVV10 are single points on those, with all lengths scaled to each one's own lattice. The face is an ideal one, in a small cell with no other defect, and energies are electronic unless they say otherwise. The slab is Ni28Si28, 10.0 Å thick with its lowest 16 atoms held, in a cell of 0.58 nm² by 23.6 Å. Its k-mesh is 3×3 for structures and 5×5 for energies, which are extrapolated from a Gaussian smearing of 0.2 eV, and have a dipole correction. The slab's runs have no spin, and each state was tested for a magnet from one start in rev-vdW-DF2. Against rev-vdW-DF2's, lengths are +1.0% in RPBE, +0.5% in BEEF-vdW, -0.8% in r²SCAN+rVV10. The guest is counted from solid Al, and the atom that it replaces from solid Si, which needn't be in equilibrium with this compound.", "search": "One Si atom was replaced in each of 4 of its planes. At each site, PET-MAD relaxed 32 starts up to 1.5 Å off the site, and DFT the lowest one or two that stayed within 2.4 Å of it and left the other atoms on theirs. Any structure in which whole planes of the film had slid was set aside, even if lower, since these values are for the unfaulted film. The guest may be lower between the atoms, on top of the face, or where a neighbour has filled the site, none of which is sought here, and nor is any barrier.", "known_errors": ["Our check against measurements, mostly quoted ones, had only lone atoms in pure metals, with no halogen and only two on a lattice site. It added the interstitials' zero-point energies. For the deepest H's energy against the enthalpy of solution in the bulk, in 14 cases (H), rev-vdW-DF2 was off by a mean 0.11 eV (24% of their mean size), and by 21% in the changes between them, which met our mark. The first figure is 42% in RPBE, 52% in BEEF-vdW and 23% in r²SCAN+rVV10. For the face's state against the deepest, beside the enthalpy of segregation, in 15 cases (C, S, Si and H), rev-vdW-DF2 was off by a mean 0.29 eV (23% of their mean size), and by 56% in the changes between them, which missed our mark. The first figure is 25% in RPBE, 25% in BEEF-vdW and 30% in r²SCAN+rVV10. Those on a lattice site were off by 0.70 eV (50%) and 0.75 eV (79%), against measurements that we had marked beforehand as weak.", "In random samples, the differences between a case's states and tops moved by a mean 0.01 eV (1% of their mean size) and at most 0.10 eV, in 174 cases, with two more k-points each way in rev-vdW-DF2. Lone atoms' formation energies then moved by a mean 0.01 eV (1% of their mean size) and at most 0.14 eV, in 171 cases. The Bader charges' grid wasn't tested.", "Our DFT code, a second code with its own datasets, differed on the energies between states and tops by a mean 0.02 eV (1% of their mean size) and at most 0.14 eV, in 122 cases, and in r²SCAN+rVV10 by a mean 0.02 eV (1% of their mean size) and at most 0.15 eV, in 122 cases. It didn't repeat the formation energies.", "On lattice sites, a larger slab moved those differences in rev-vdW-DF2 by a mean 0.11 eV (13% of their mean size) and at most 0.53 eV, in 18 cases, and the formation energies by a mean 0.09 eV (5% of their mean size) and at most 0.59 eV, in 20 cases.", "Between the atoms, a larger slab moved those differences in rev-vdW-DF2 by a mean 0.08 eV (4% of their mean size) and at most 0.37 eV, in 9 cases, and the formation energies by a mean 0.05 eV (4% of their mean size) and at most 0.20 eV, in 9 cases.", "With three times the starts, on the same potential, 1 of 119 states and 1 of 15 tops were new or over 0.05 eV lower."], "sites": [{"site_under_the_outermost_atoms_Å": 0.0, "the_guest_lies": "in the site", "formation_energy_eV": {"rev-vdW-DF2": -0.24, "RPBE": -0.18, "BEEF-vdW": -0.23, "r²SCAN+rVV10": -0.21, "range": "0.06 eV, 28% of their mean size", "signs": "agree"}, "energy_over_that_at_5.0_Å_eV": {"rev-vdW-DF2": -0.19, "RPBE": -0.15, "BEEF-vdW": -0.18, "r²SCAN+rVV10": -0.21, "range": "0.06 eV, 33% of their mean size", "signs": "agree"}, "in_rev-vdW-DF2": {"move_off_the_site_Å": 0.19, "height_over_the_clean_face's_outermost_atoms_Å": 0.12, "nearest_neighbours_Å": {"Ni": [2.41, 2.43, 2.45, 2.5], "Si": [2.7]}, "bader_charge_e": 1.22, "largest_move_of_a_film_atom_Å": 0.09, "it_and_its_neighbours_Å": "Al 0.00 0.00 0.12; Ni 1.54 -0.12 -1.73; Ni -2.42 -0.20 -0.07; Ni -1.12 2.17 -0.09; Ni -0.75 -1.57 -1.68; Si 0.50 2.01 -1.62"}}, {"site_under_the_outermost_atoms_Å": 1.6, "the_guest_lies": "in the site", "formation_energy_eV": {"rev-vdW-DF2": 0.03, "RPBE": 0.02, "BEEF-vdW": -0.02, "r²SCAN+rVV10": 0.08, "range": "0.10 eV, of values near zero", "signs": "too near zero to tell"}, "energy_over_that_at_5.0_Å_eV": {"rev-vdW-DF2": 0.07, "RPBE": 0.05, "BEEF-vdW": 0.03, "r²SCAN+rVV10": 0.08, "range": "0.05 eV, of values near zero", "signs": "too near zero to tell"}, "in_rev-vdW-DF2": {"move_off_the_site_Å": 0.1, "height_over_the_clean_face's_outermost_atoms_Å": -1.63, "nearest_neighbours_Å": {"Ni": [2.34, 2.36, 2.38, 2.4, 2.45, 2.51], "Si": [2.64, 2.71]}, "bader_charge_e": 1.81, "largest_move_of_a_film_atom_Å": 0.17, "it_and_its_neighbours_Å": "Al 0.00 0.00 -1.63; Ni 0.15 -1.63 0.05; Ni 1.44 0.87 0.03; Ni -0.06 2.38 -1.63; Ni 0.18 -1.58 -3.43; Ni 1.45 0.86 -3.40; Ni -2.35 0.87 -1.61; Si -1.96 -0.74 -0.01; Si -2.03 -0.69 -3.28"}}, {"site_under_the_outermost_atoms_Å": 3.3, "the_guest_lies": "in the site", "formation_energy_eV": {"rev-vdW-DF2": -0.11, "RPBE": -0.11, "BEEF-vdW": -0.13, "r²SCAN+rVV10": -0.07, "range": "0.06 eV, 57% of their mean size", "signs": "agree"}, "energy_over_that_at_5.0_Å_eV": {"rev-vdW-DF2": -0.07, "RPBE": -0.08, "BEEF-vdW": -0.07, "r²SCAN+rVV10": -0.08, "range": "0.01 eV, of values near zero", "signs": "agree"}, "in_rev-vdW-DF2": {"move_off_the_site_Å": 0.08, "height_over_the_clean_face's_outermost_atoms_Å": -3.27, "nearest_neighbours_Å": {"Ni": [2.37, 2.38, 2.39, 2.44, 2.45, 2.49], "Si": [2.7, 2.7]}, "bader_charge_e": 1.77, "largest_move_of_a_film_atom_Å": 0.15, "it_and_its_neighbours_Å": "Al 0.00 0.00 -3.27; Ni -2.37 -0.18 -3.33; Ni 1.60 -0.07 -1.51; Ni 1.59 -0.08 -5.07; Ni -0.73 -1.58 -1.56; Ni -0.72 -1.55 -5.03; Ni -1.08 2.24 -3.33; Si 0.52 2.07 -1.63; Si 0.53 2.03 -4.97"}}, {"site_under_the_outermost_atoms_Å": 5.0, "the_guest_lies": "in the site", "formation_energy_eV": {"rev-vdW-DF2": -0.04, "RPBE": -0.04, "BEEF-vdW": -0.05, "r²SCAN+rVV10": 0.0, "range": "0.05 eV, of values near zero", "signs": "too near zero to tell"}, "in_rev-vdW-DF2": {"move_off_the_site_Å": 0.06, "height_over_the_clean_face's_outermost_atoms_Å": -4.95, "nearest_neighbours_Å": {"Ni": [2.37, 2.37, 2.38, 2.43, 2.43, 2.45], "Si": [2.69, 2.7]}, "bader_charge_e": 1.77, "largest_move_of_a_film_atom_Å": 0.13, "it_and_its_neighbours_Å": "Al 0.00 0.00 -4.95; Ni 0.24 -1.59 -6.70; Ni 0.00 2.37 -4.97; Ni 0.24 -1.59 -3.21; Ni 1.51 0.83 -6.67; Ni 1.52 0.84 -3.25; Ni -2.29 0.87 -4.97; Si -1.98 -0.70 -3.28; Si -1.97 -0.71 -6.66"}}], "doubts": ["Some of these results are doubtful; see the notes after them."], "notes_on_the_results": {"doubts": ["The state at 3.3 Å may be a magnet, as its test with spin gave no usable energy."]}, "run_times": ["rev-vdW-DF2 single points on a crystal at several volumes in VASP, 3 runs (1 to 8 atoms): 364 to 1,259 s each on 16 vCPUs (AMD EPYC).", "RPBE single points on a crystal at several volumes in VASP, 3 runs (1 to 8 atoms): 19 to 200 s each on 16 vCPUs (AMD EPYC).", "BEEF-vdW single points on a crystal at several volumes in VASP, 3 runs (1 to 8 atoms): 347 to 592 s each on 16 vCPUs (AMD EPYC).", "r²SCAN+rVV10 single points on a crystal at several volumes in VASP, 3 runs (1 to 8 atoms): 100 to 719 s each on 16 vCPUs (AMD EPYC).", "a search with the learned potential PET-MAD, 5 runs (56 atoms): 49 to 75 s each on 16 vCPUs (AMD EPYC, Intel Xeon).", "rev-vdW-DF2 relaxation of a slab in VASP, with the learned potential PET-MAD choosing the steps, 6 runs (56 atoms): 355 to 609 s each on 16 vCPUs (AMD EPYC, Intel Xeon).", "rev-vdW-DF2 single point on a slab in VASP, with Bader's charges by critic2, 10 runs (56 atoms): 329 to 1,061 s each on 16 vCPUs (AMD EPYC, Intel Xeon).", "RPBE, BEEF-vdW and r²SCAN+rVV10 single points on a slab in VASP, 5 runs (56 atoms): 1,659 to 3,407 s each on 16 vCPUs (AMD EPYC).", "rev-vdW-DF2 test for spin in VASP, 5 runs (56 atoms): 1,442 to 4,296 s each on 16 vCPUs (AMD EPYC, Intel Xeon)."]}